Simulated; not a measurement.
{"fragment": "Ni(CO)4", "formula": "NiC4O4", "covered_by": "C2H5*, 2 in the cell, or 2.1 a nm²", "face": "NiAl(110)", "about": "Part of a network of reactions for the thermal atomic layer deposition of NiAl on itself. The slab was cut from the crystal at rev-vdW-DF2's lattice (a = 2.881 Å), and is 6.2 Å thick, with its lowest 50% of atoms held and Al and Ni outermost. In rev-vdW-DF2 it had the lowest surface energy of 8 endings of 5 low-index faces that aren't polar, each in its smallest cell, at chemical potentials midway between those of the film's equilibria with its two neighbouring solids. In rev-vdW-DF2's tests of this slab with Cl, CO and an adatom, a finer k-mesh than the energies' moved an energy of adsorption by up to 0.02 eV (1.2%), a wider cell (where the site was the same) by 0.01 eV (1.1%), and more held layers by 0.04 eV (2.9%), where the percentages are of those energies' mean size.", "method": "Plane-wave PAW DFT in our DFT code. rev-vdW-DF2 made the structures and vibrations, from starts that learned potentials proposed, and r²SCAN+rVV10, optB88-vdW and RPBE are single points on those structures. optB88-vdW is close kin to rev-vdW-DF2, so their agreement shows little. RPBE has no dispersion, so it binds large fragments too weakly, to the slab and to each other. A star marks what is adsorbed. Energies are electronic, with no zero-point energy unless they say so. PET-MAD ran with D3 dispersion. The slab is Al32Ni32, with its lowest 32 atoms held, in a cell of 0.94 nm² by 25 Å, with a dipole correction. Its k-mesh is 2×2 shifted for structures and 3×3 for energies, which are extrapolated from a Gaussian smearing of 0.2 eV. Each energy had a search for lower electronic states. rev-vdW-DF2's also tested for a magnet, and the other methods have spin only where it found one. In a bond or a structure the slab's atoms are marked (s) and the layer's (l), and z is from the slab's highest atom under the layer alone. Atoms count as bonded within 1.22 times the sum of their covalent radii plus 0.1 Å, and hollows of different stacking aren't told apart. Wavenumbers are with the slab held still, so by the reduced mass the stretch of a bond to one of its atoms is too low, by up to about half where that atom is much the lighter. The layer is held still too, so the stretch of a heavy atom's bond to one of its light atoms can be several times too low. The layer's copies are spectators, and whatever the equation names is added to them. Every structure has that same count, which stay whole on the slab but are arranged anew, and its energy is taken against the layer alone, as its own search arranged it, which needn't be the lowest way. What is added can squeeze the spectators into the rest of a small cell, which can cost more than on a wide face at this coverage. Only a metal atom that is added, bare or in a complex, may bond to spectators, and not if one of its ligands is their like. Any other bond to one counts as another species, and so as another step. Whether such a layer would form, or last at a process's temperature, isn't tested here.", "the_layer_alone_in_rev-vdW-DF2": {"copies_by_their_bonds": {"C to 1 Al and 1 Ni": 1, "C to 1 Al": 1}}, "known_errors": ["Against 9 binding energies of H, O and small molecules on Ru, Rh and Ir, derived from measurements, the mean absolute error was 0.33 eV (29% of the mean size) in rev-vdW-DF2, 0.49 (43%) in r²SCAN+rVV10, 0.33 (29%) in optB88-vdW and 0.29 (25%) in RPBE. In rev-vdW-DF2, all of them were too strong. RPBE's error is mostly that of NH₃ and two alkanes, which it binds too weakly or not at all. In rev-vdW-DF2, 7 differences between them of over 0.2 eV (0.61 on average) were 25% off, and 100% had the right sign. So rev-vdW-DF2 missed our pass mark (0.2 eV and 25%, with differences under 50% off and 85% right in sign). Trends between faces are barely tested. No measured case had a halogen, a precursor or a large ligand, or was on Mo or a compound.", "In all 26 whole reactions that were checked against tabulated enthalpies (of metal halides, carbonyls and RuO₄), all four methods put the way from the gaseous precursor to the film too far uphill, by a mean 1.6 to 1.9 eV a molecule (47% to 57% of the mean size). Their spread doesn't show this error, and how it's shared among the steps is unknown.", "That check is of clean faces. Among spectators only two values were checked, water's binding among O on Ru and CO's barrier to burning among O on Rh (with 0.44 of a layer, against the measured 0.5), and the mean absolute error was 0.18 eV (20% of the mean size) in rev-vdW-DF2, 0.33 (37%) in r²SCAN+rVV10, 0.18 (21%) in optB88-vdW and 0.27 (30%) in RPBE. These are too few for a pass.", "A lower arrangement may exist. A fragment that is no step's reactant has seldom had such a start.", "Of 161 random states and tops on covered faces, a search twice as long from another seed found one lower by over 0.1 eV for 29 (18%), by 1.12 eV at most, and only a higher one for 25. It found one for 1 of the 2 that had none.", "In 14 random cases with no spin in the narrower cells, VASP's r²SCAN+rVV10 gave the saddles' heights over their two ends within 0.008 eV of this program's on average (1.0% of their mean size), and 0.04 eV at worst."], "search": "The learned potential PET-MAD relaxed 56 starts, and then 32 changes to the lowest. The starts brought the free molecule down onto the layer or into a hole in it, or took its poses from the clean face, so a lower form may lie behind a barrier. One more had DFT's state on the clean face, held while the spectators settled. Some were set aside, as it broke up (2 starts). Another learned potential relaxed the lowest again. DFT relaxed 5 of the proposed structures.", "reaction": "Ni(CO)4(g) → Ni(CO)4*", "its_energy_eV": {"covered": {"rev-vdW-DF2": -1.69, "r²SCAN+rVV10": -2.23, "optB88-vdW": -1.55, "RPBE": 0.09, "range": "2.32 eV, 167% of their mean size (0.68 eV without RPBE)", "signs": "differ, but only by RPBE's"}, "clean": {"rev-vdW-DF2": -1.73, "r²SCAN+rVV10": -2.12, "optB88-vdW": -1.66, "RPBE": -0.4}}, "rise_from_the_clean_face_eV": {"rev-vdW-DF2": 0.04, "r²SCAN+rVV10": -0.11, "optB88-vdW": 0.11, "RPBE": 0.49, "range": "0.60 eV, 320% of their mean size (0.22 eV without RPBE)", "signs": "differ"}, "entrance": "PET-MAD pressed the molecule through the layer onto the slab and lifted it off in several ways, and DFT relaxed only the highest point of the lowest one or two, with the height of its centre held and springs that keep its bonds from stretching far, which can raise it. A point whose layer then moved by over 0.8 Å is passed over, so the easiest way in may be lower. It lay 5.1 Å from the slab, and at -0.07 eV against the free molecule in rev-vdW-DF2. So no clear barrier over the gas was seen, but the potential may hide one further in. The layer moved by up to 0.4 Å in that relaxation, so a point further in may lie higher.", "in_rev-vdW-DF2": {"bonded": "Ni to 2 Al and 2 Ni; C to 1 Ni (×2)", "bonded_on_the_clean_face": "Ni to 2 Al and 2 Ni; C to 1 Ni (×2)", "bonds_to_the_slab_Å": {"Ni1–Ni(s)": [2.53, 2.54], "Ni1–Al(s)": [2.71, 2.78], "C6–Ni(s)": [1.8], "C8–Ni(s)": [1.8]}, "own_bonds_Å": {"Ni1–C2": 1.81, "C2–O3": 1.15, "Ni1–C4": 1.81, "C4–O5": 1.15, "Ni1–C6": 2.09, "C6–O7": 1.18, "Ni1–C8": 2.12, "C8–O9": 1.18}, "bader_charge_e": -0.94, "bader_charges_e": {"Ni1": 0.23, "C2": 0.91, "O3": -1.1, "C4": 0.93, "O5": -1.1, "C6": 0.71, "O7": -1.12, "C8": 0.73, "O9": -1.12}, "work_function_eV": {"the_layer_alone": 4.51, "with_it": 4.63}, "wavenumbers_cm-1": "40 52 66 77 80 90 102 131 141 180 210 275 297 351 369 395 408 418 424 434 444 473 485 1803 1817 1997 2025", "to_the_nearest_spectators_Å": ["O7–H(l) 2.34", "O7–H(l) 2.50"], "structure_Å": "Ni1 0.00 0.00 1.63; C2 -1.26 0.85 2.62; O3 -2.00 1.32 3.36; C4 1.21 -0.81 2.71; O5 1.91 -1.27 3.49; C6 -1.19 -1.72 1.54; O7 -1.58 -2.25 2.52; C8 1.21 1.74 1.53; O9 1.56 2.30 2.50; Al(s) -1.59 1.11 -0.26; Al(s) 1.69 -1.17 -0.24; Ni(s) 1.03 1.37 -0.22; Ni(s) -0.92 -1.47 -0.22; H(l) -2.69 -4.03 1.48; H(l) -0.33 -4.29 1.79"}, "doubts": ["Some of these results are doubtful; see the notes after them."], "notes_on_the_results": {"doubts": ["In rev-vdW-DF2 2 of 5 starts of Ni(CO)4* didn't stay as they were. The lowest of those became Ni(CO)3* + CO*, 0.29 eV below the given state, which may be short-lived."]}, "run_times": ["a search for a fragment's layers with the learned potential PET-MAD (148 atoms): 3,799 s on 16 vCPUs (AMD EPYC).", "anneals by molecular dynamics, and relaxations with a learned potential, and not DFT (78 atoms): 136 s on one shared H100.", "relaxations with a learned potential, and not DFT, 2 runs (78 to 87 atoms): 1 s each on one shared H100.", "rev-vdW-DF2 relaxation of a slab in our DFT code, 10 runs (78 to 87 atoms): 48 to 289 s each on 16 vCPUs (AMD EPYC, Intel Xeon).", "rev-vdW-DF2 single point on a slab in our DFT code, with a search for lower electronic states, 6 runs (78 to 87 atoms): 24 to 338 s each on 16 vCPUs (AMD EPYC).", "a search for a fragment's poses with the learned potential PET-MAD (73 atoms): 738 s on 16 vCPUs (AMD EPYC).", "a search for a fragment's poses among spectators with the learned potential PET-MAD (87 atoms): 890 s on 16 vCPUs (AMD EPYC).", "a search for spectators' places around a held fragment with the learned potential PET-MAD (87 atoms): 60 s on 16 vCPUs (AMD EPYC).", "r²SCAN+rVV10 single point on a slab in our DFT code, with a search for lower electronic states, 4 runs (78 to 87 atoms): 88 to 270 s each on 16 vCPUs (AMD EPYC, Intel Xeon).", "optB88-vdW single point on a slab in our DFT code, with a search for lower electronic states, 4 runs (78 to 87 atoms): 30 to 59 s each on 16 vCPUs (AMD EPYC).", "RPBE single point on a slab in our DFT code, with a search for lower electronic states, 4 runs (78 to 87 atoms): 20 to 87 s each on 16 vCPUs (AMD EPYC, Intel Xeon).", "rev-vdW-DF2 force constants of an adsorbate by finite differences in our DFT code, 2 runs (87 atoms): 651 to 784 s each on 16 vCPUs (AMD EPYC, Intel Xeon).", "rev-vdW-DF2 relaxation with a molecule's height held in our DFT code, with the learned potential PET-MAD choosing the steps, 2 runs (87 atoms): 159 to 169 s each on 16 vCPUs (AMD EPYC, Intel Xeon)."]}